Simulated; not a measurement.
{"formula": "Cs2MoO2S2", "space_group": "P2_1/c", "property": "orbital make-up of the electronic states", "method": {"name": "r²SCAN+rVV10, with Löwdin's projections of the states", "program": "our DFT code", "known_error": "In our tests on 61 crystals, our DFT code and VASP agreed within 0.05 eV on a centre and 1 point on a share nine times in ten, but another choice of orbitals often changes a share by 10 to 60% of itself, and typically moves a centre by 0.1 eV, or by 0.3 for an early metal's d and 0.7 for a metal's p."}, "notes": ["Our DFT code projects the states on free atoms' orbitals, made orthogonal by Löwdin's method, and our own script averages over energy, so counts and shares are approximate.", "A shell's centre is the mean energy of the middle 80% of its filled states, over all its element's atoms, and its marks are the means around their 10% and 90% points. Its count includes its share of the bonds, so a formally empty shell has one too.", "What a shell has below the lowest energy that is counted, as in the 2s bands of N, O and F, is left out, so its count can be short.", "Energies are from the valence-band top, and states are counted down to −12 eV, or −17 for Cs 5p. A shell may have gaps between its marks, so its centre is a mean and needn't be a level. Weight in a distant band can pull a mark far out, and the centre too.", "The shares of the highest filled and the lowest empty state are means over any states that are degenerate with them. Those within 0.3 eV can differ, since a flatter band nearby can outweigh that state.", "The rest of the states lies in shells that aren't named, such as most elements' outer s, or in no orbital, as between the atoms. Most metals' empty p shells aren't projected on, so their neighbours' counts and shares take in part of that weight.", "The empty d shell of Cs isn't projected on, so the other atoms' shares take in part of that weight.", "These states are calculated without spin–orbit coupling, which would split Cs 5p.", "The remaining notes are on the crystal's structure and ground state.", "The gap in r²SCAN+rVV10 is typically 20 to 30% too narrow, by our tests."], "values": {"filled_shells": {"Cs 5p": {"electrons_per_atom": 6.0, "centre_eV": -6.88, "lower_mark_eV": -7.2, "upper_mark_eV": -6.3}, "Mo 4d": {"electrons_per_atom": 4.1, "centre_eV": -3.58, "lower_mark_eV": -6.2, "upper_mark_eV": -2.2}, "O 2p": {"electrons_per_atom": 4.7, "centre_eV": -2.82, "lower_mark_eV": -4.2, "upper_mark_eV": -1.1}, "S 3p": {"electrons_per_atom": 4.8, "centre_eV": -1.06, "lower_mark_eV": -2.7, "upper_mark_eV": -0.2}}, "shares_within_0.3_eV_of_the_valence_band_top_percent": {"S 3p": 88, "O 2p": 8, "Mo 4d": 1, "the rest": 3}, "shares_within_0.3_eV_of_the_conduction_band_bottom_percent": {"Mo 4d": 49, "S 3p": 26, "O 2p": 13, "the rest": 12}, "shares_of_the_highest_filled_state_percent": {"S 3p": 93, "O 2p": 4, "Mo 4d": 1, "the rest": 2}, "shares_of_the_lowest_empty_state_percent": {"Mo 4d": 51, "S 3p": 21, "O 2p": 14, "the rest": 14}}, "structure": {"cell": {"a": 7.014, "b": 8.845, "c": 14.189, "beta": 116.24}, "sites": [["Cs", "4e", 0.1563, 0.1953, 0.4495], ["Cs", "4e", 0.3418, 0.52, 0.6968], ["Mo", "4e", 0.2222, 0.7189, 0.4131], ["O", "4e", 0.151, 0.5411, 0.4396], ["O", "4e", 0.408, 0.7088, 0.3626], ["S", "4e", 0.0667, 0.1578, 0.6972], ["S", "4e", 0.366, 0.6544, 0.0638]], "relaxed_in": "r²SCAN+rVV10", "starting_structure": "a calculated one from the Materials Cloud three-dimensional crystals database, as copied in the data set Massive Atomic Diversity"}, "ground_state": {"method": "r²SCAN+rVV10", "program": "our DFT code", "energy_above_hull_meV_per_atom": 7, "magnetic_order": "none"}, "notes_on_the_results": {"notes": ["The highest energy at which Cs 5p holds most of the states is −6.63 eV, and the next band begins 2.40 eV above that.", "The remaining notes are on the crystal's structure and ground state.", "The crystal lies 7 meV per atom above another structure of this formula, one from the Materials Project in space group C2/c."]}, "run_times": {"this_property": ["Our DFT code, r²SCAN+rVV10 single point with density of states (28 atoms, 36 k-points, 280-point k-mesh for the density of states): 89 s on 16 vCPUs (AMD EPYC)."]}}